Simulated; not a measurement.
{"formula": "Sr2Zn5Ga3", "space_group": "P-4m2", "property": "plasma frequency and Fermi velocity", "method": {"name": "r²SCAN", "program": "The DFT code and BoltzTraP2 26.3.1", "known_error": "In our tests on 28 metals, its plasma frequencies missed the measured ones by 13% in the median and were mostly too high, most of all in the magnets Fe and FeSn, at 1.7 and 2.6 times the measured."}, "notes": ["BoltzTraP2 interpolated the bands from 1650 irreducible k-points. The sums over the Fermi surface are at 300 K, without spin–orbit coupling. The plasma frequency is Drude's, unscreened. All electrons are taken to have one mean free path λ, which isn't calculated. Correlations that make electrons heavier are left out."], "values": {"plasma_frequency_eV": 5.39, "rms_fermi_velocity_1e5_m_per_s": 7.28, "resistivity_times_mean_free_path_1e-16_ohm_m2": 13.0, "lowest_plasma_frequency_eV": 4.64, "highest_plasma_frequency_eV": 5.73, "resistivity_times_mean_free_path_along_best_axis_1e-16_ohm_m2": 11.2, "resistivity_times_mean_free_path_along_worst_axis_1e-16_ohm_m2": 19.5}, "structure": {"cell": {"a": 4.35, "c": 10.655}, "sites": [["Sr", "2g", 0, 0.5, 0.2489], ["Zn", "1a", 0, 0, 0], ["Zn", "1b", 0.5, 0.5, 0], ["Zn", "1c", 0.5, 0.5, 0.5], ["Zn", "2g", 0, 0.5, 0.8752], ["Ga", "1d", 0, 0, 0.5], ["Ga", "2g", 0, 0.5, 0.636]], "relaxed_in": "r²SCAN", "starting_structure": "a calculated one from the Alexandria database"}, "ground_state": {"method": "r²SCAN", "program": "dft", "energy_above_hull_meV_per_atom": 45, "magnetic_order": "none"}, "notes_on_the_results": {"notes": ["The plasma frequency is 5.73 eV in the ab plane and 4.64 along c, with a root mean square of 5.39. On their own k-mesh, these sums have 0.42 states per eV and atom at the Fermi level.", "The resistivity times λ is 11.2 × 10⁻¹⁶ Ω m² in the ab plane and 19.5 along c, with a harmonic mean of 13.0."]}, "run_times": {"this_property": ["r²SCAN single point with band energies (10 atoms, 256 k-points, bands at 50 k-points): 32 s on 4 vCPUs (AMD EPYC).", "r²SCAN single point with band energies, 8 runs (10 atoms, 256 k-points): from 13 s (bands at 105 k-points) to 57 s (bands at 1,650 k-points) on 16 vCPUs (AMD EPYC), summing to 3.9 min.", "BoltzTraP2, band interpolation and Boltzmann transport, 5 runs (10 atoms, 6 bands): from 9 s (654 irreducible k-points) to 33 s (1,650 irreducible k-points) on 4 vCPUs (AMD EPYC), summing to 80 s.", "Together these used 69 vCPU-minutes."]}}